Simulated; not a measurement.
{"material": "amorphous SiO₂/largely crystalline HfO₂ with an oxide layer of 75% Ge and 25% Ti", "family": "dipole layers between amorphous silica and largely crystalline hafnia", "design": {"dopant": "Ge", "codopant": "Ti", "share": 25}, "added_cations_1e14_per_cm2": {"Ge": 5.44, "Ti": 1.81}, "method": "Learned potentials made this structure. NEP89 quenched the two films, and PET-MAD relaxed them, and then, with every mass set to 25 u, melted the middle of the stack at 5000 K, held it at 3200 K for 4.5 ps, cooled it to 1400 K in 9 ps and then to 100 K, and relaxed it. r²SCAN at 500 eV (PAW, Γ point, dipole correction) then relaxed it for up to 12 steps, towards 0.12 eV/Å. Atoms tagged 0 stayed where the potentials put them, and those tagged 2 moved as one body. The undoped stacks' and crystalline oxides' values were calculated beforehand in the DFT code, with the same PAW files. A threshold shift is the vacuum step of a blank, which is the same stack with a layer of HfO₂, less this stack's.", "check_against_measurements": "This method missed its check: for six elements, differences between mean shifts were 0.32 V off, where 0.25 was allowed and predicting no change gives 0.44. That supports a large change's direction, and not its size. The other quantities are unchecked. No measured shift was compared for Ge. Measured with Ti alone, in other stacks: about +0.25 V for 1 nm of its oxide (Maeng et al., Applied Physics Letters 96, 082905, 2010).", "limits": "There is no silicon channel, gate metal or fixed charge, and the layer was put at the interface by hand. The potentials have no explicit long-range electrostatics. PET-MAD's energies favour large dipoles more than r²SCAN's do, so it probably exaggerates differences between layers. The slab's free faces can set its gap. The melt's height is fixed by an assumed volume for each oxide, which the added thickness mostly repeats.", "note": "This is one small glass. Its step scatters from glass to glass by 0.6 to 1.2 V, depending on the layer, so only the mean of many is a prediction. A state's shares are as the DFT code divides it among the atoms, and another division would give other shares.", "zero_of_the_shifts": "The blank only adds HfO₂ to HfO₂, which should shift nothing, yet its vacuum step lies 0.26 ± 0.05 V from that of the stack with no layer, for an unknown cause. So the zero of these shifts is unsure by about that much, and those from the blank were mostly more negative than the measured ones. This layer's mean shift is negative from the blank and positive from the stack with no layer, so the calculation doesn't show which way it moves a threshold.", "threshold_shift_of_all_cells_V": {"mean": -0.03, "standard_error": 0.064, "cells": 124, "mean_from_the_stack_with_no_layer": 0.237}, "r2SCAN": {"vacuum_step_hafnia_less_silica_eV": -2.209, "slab_gap_eV": 3.764, "highest_filled_state_shares": {"Si": 0.01, "O": 0.95, "Hf": 0.02, "Ge": 0.01, "Ti": 0.01}, "lowest_empty_state_shares": {"Si": 0.0, "O": 0.21, "Hf": 0.07, "Ge": 0.01, "Ti": 0.71}, "threshold_shift_V": 0.962, "largest_force_left_eV_per_angstrom": 0.385, "dopants": {"Ge": {"effective_coordination_number": 4.08, "oxygen_bond_angstrom": 1.757, "share_of_its_oxygens_on_Si": 0.39, "share_of_its_oxygens_on_Hf": 0.39}, "Ti": {"effective_coordination_number": 4.7, "oxygen_bond_angstrom": 1.886, "share_of_its_oxygens_on_Si": 0.0, "share_of_its_oxygens_on_Hf": 0.64}}, "Si_O_Si_bridges": 43, "oxygens_on_one_Si": 10, "O_O_bonds": 0}, "structure_from_the_learned_potentials": {"cell_angstrom": [10.5, 10.5, 29.0], "elements": "Si O O O O O O Si O Si O O Si O Si Si O O O O O O O Si O Si Si Si O Si O O Si O Si O O O Si Si O O O O O O Si Si O O O O O O Si Si O O O O O Si Si O O O O Si O Si O Si Hf O O Hf O O Hf Hf Hf O O Hf O O Hf O O O O O O Hf Hf O O Hf O O O O O O O O Hf O O Hf O O Hf Hf O O Hf O O O O O O Hf O Hf O O O Hf O O O Hf Hf Hf Hf O O O O O Hf Hf Ge O Ti O O Ge O O O Ge O O O Ti O O O Ge O Ge O Ge O O", "tags": "111010101010111010011001010101100011111010010110000111001101001101000001211112221112221121212212111211121112221221221211222121111212212121212222111111111111111111111111", "positions_angstrom": [[8.638, 2.834, 13.151], [2.399, 10.321, 10.317], [1.107, 4.276, 11.626], [4.388, 4.452, 6.139], [9.446, 5.624, 12.129], [7.135, 4.186, 6.072], [1.659, 1.784, 11.868], [8.097, 5.47, 6.448], [8.928, 0.71, 16.678], [2.338, 1.19, 5.884], [6.297, 1.226, 9.894], [5.652, 2.505, 7.517], [5.89, 7.668, 9.67], [7.349, 6.992, 9.467], [0.464, 5.341, 12.643], [0.326, 8.301, 8.509], [8.365, 10.458, 10.683], [5.387, 7.601, 8.117], [7.51, 8.94, 7.05], [9.974, 4.226, 19.543], [6.732, 6.23, 12.792], [2.685, 3.723, 7.852], [7.8, 0.941, 7.641], [0.621, 2.812, 11.159], [9.202, 10.196, 5.495], [5.109, 0.604, 13.31], [0.176, 9.542, 5.826], [5.951, 5.474, 11.555], [9.549, 5.746, 5.747], [2.911, 1.135, 11.066], [8.292, 8.224, 11.754], [5.148, 8.707, 5.855], [6.307, 1.23, 8.288], [0.181, 9.492, 7.44], [1.712, 9.028, 10.981], [6.408, 0.195, 12.427], [9.502, 8.461, 9.405], [5.131, 6.612, 10.686], [7.301, 5.41, 9.121], [5.132, 10.328, 6.111], [7.112, 3.043, 12.705], [1.743, 5.409, 5.911], [5.978, 4.854, 8.353], [5.021, 4.351, 12.278], [0.517, 6.892, 7.718], [3.379, 2.033, 9.768], [5.762, 3.5, 13.492], [0.481, 6.482, 6.144], [0.49, 7.967, 5.359], [2.345, 2.781, 5.426], [3.814, 0.568, 5.566], [5.986, 9.151, 10.29], [1.532, 8.16, 9.611], [9.633, 2.697, 11.846], [2.765, 4.144, 6.281], [6.256, 7.944, 6.786], [7.094, 4.76, 10.594], [2.706, 8.703, 12.246], [8.501, 5.274, 8.023], [3.976, 0.727, 12.177], [6.557, 0.323, 5.449], [7.849, 10.387, 6.379], [6.754, 10.482, 10.861], [0.211, 9.383, 11.533], [1.267, 0.123, 5.254], [0.879, 2.599, 9.536], [5.297, 0.058, 7.737], [2.272, 2.344, 8.597], [1.971, 1.234, 7.467], [5.749, 4.013, 6.963], [7.004, 6.656, 6.168], [9.265, 9.125, 10.855], [10.056, 2.196, 23.311], [4.732, 4.16, 19.633], [4.774, 7.469, 19.341], [0.755, 5.71, 19.679], [4.924, 9.787, 17.582], [3.658, 3.945, 23.737], [2.216, 7.444, 22.216], [4.806, 5.693, 23.304], [3.287, 4.01, 18.132], [10.314, 9.796, 14.695], [9.58, 6.287, 16.395], [10.054, 5.696, 23.319], [6.056, 5.694, 21.719], [6.098, 0.443, 23.685], [0.628, 2.342, 19.66], [2.013, 3.926, 20.015], [8.906, 7.447, 23.746], [0.608, 5.026, 14.261], [8.91, 0.452, 23.745], [4.628, 0.311, 19.829], [8.907, 3.944, 23.741], [4.805, 9.191, 23.309], [0.714, 9.072, 19.599], [0.806, 9.189, 21.734], [9.331, 1.973, 19.032], [4.988, 6.13, 15.443], [4.497, 5.6, 17.428], [0.849, 3.947, 23.684], [7.23, 7.454, 20.044], [7.434, 9.171, 18.096], [0.611, 2.036, 15.134], [3.334, 9.192, 21.922], [7.473, 5.615, 18.095], [7.143, 0.458, 20.047], [3.197, 7.34, 18.118], [8.585, 2.197, 21.922], [0.85, 0.446, 23.684], [7.471, 7.446, 22.212], [9.983, 8.573, 17.126], [3.658, 7.444, 23.736], [10.057, 9.195, 23.321], [6.03, 5.724, 19.551], [8.584, 9.198, 21.935], [3.33, 5.694, 21.92], [8.39, 3.669, 18.316], [0.812, 2.195, 21.728], [1.969, 5.723, 18.068], [3.727, 7.854, 16.254], [0.804, 5.699, 21.732], [3.336, 2.193, 21.927], [6.099, 3.951, 23.684], [5.732, 2.186, 19.62], [3.658, 0.442, 23.74], [5.979, 9.234, 19.54], [7.031, 2.153, 18.085], [9.628, 10.103, 19.346], [1.473, 7.716, 14.897], [7.472, 0.447, 22.217], [2.188, 9.118, 18.208], [8.583, 5.697, 21.931], [6.098, 7.44, 23.68], [8.575, 7.448, 17.996], [7.469, 3.947, 22.212], [3.227, 0.449, 18.286], [4.805, 2.194, 23.316], [1.768, 0.503, 19.983], [6.059, 2.2, 21.734], [6.202, 7.728, 15.741], [0.848, 7.446, 23.694], [6.059, 9.19, 21.727], [2.22, 3.944, 22.211], [2.221, 0.443, 22.213], [5.031, 9.05, 15.966], [9.619, 3.7, 16.764], [10.275, 8.103, 15.361], [2.885, 0.645, 16.283], [1.685, 2.233, 17.957], [2.039, 2.137, 16.1], [4.249, 2.215, 18.212], [7.196, 3.926, 20.092], [8.734, 4.062, 14.234], [9.787, 0.852, 15.162], [2.898, 3.638, 16.143], [4.906, 10.007, 14.509], [9.987, 7.272, 19.424], [8.347, 0.46, 18.356], [3.846, 6.582, 13.918], [5.115, 2.087, 13.972], [2.021, 7.393, 20.101], [2.415, 7.444, 13.447], [8.709, 1.432, 13.951], [9.781, 4.803, 15.43], [8.968, 7.389, 14.266], [8.366, 6.838, 12.766], [5.812, 4.456, 14.802], [1.32, 6.656, 12.352]]}, "structure_after_r2SCAN": {"cell_angstrom": [10.5, 10.5, 29.0], "elements": "Si O O O O O O Si O Si O O Si O Si Si O O O O O O O Si O Si Si Si O Si O O Si O Si O O O Si Si O O O O O O Si Si O O O O O O Si Si O O O O O Si Si O O O O Si O Si O Si Hf O O Hf O O Hf Hf Hf O O Hf O O Hf O O O O O O Hf Hf O O Hf O O O O O O O O Hf O O Hf O O Hf Hf O O Hf O O O O O O Hf O Hf O O O Hf O O O Hf Hf Hf Hf O O O O O Hf Hf Ge O Ti O O Ge O O O Ge O O O Ti O O O Ge O Ge O Ge O O", "tags": "111010101010111010011001010101100011111010010110000111001101001101000001211112221112221121212212111211121112221221221211222121111212212121212222111111111111111111111111", "positions_angstrom": [[8.77, 2.954, 12.96], [2.517, 10.395, 10.196], [1.313, 4.27, 11.353], [4.388, 4.452, 6.139], [9.799, 5.859, 11.715], [7.135, 4.186, 6.072], [1.723, 1.788, 11.794], [8.097, 5.47, 6.448], [9.585, 0.822, 16.456], [2.338, 1.19, 5.884], [6.367, 1.245, 9.885], [5.652, 2.505, 7.517], [5.935, 7.689, 9.654], [7.383, 6.998, 9.46], [0.77, 5.427, 12.306], [0.326, 8.301, 8.509], [8.5, 10.452, 10.636], [5.387, 7.601, 8.117], [7.51, 8.94, 7.05], [10.369, 4.364, 18.886], [6.92, 6.246, 12.773], [2.685, 3.723, 7.852], [7.8, 0.941, 7.641], [0.713, 2.814, 11.037], [9.202, 10.196, 5.495], [5.253, 0.639, 13.156], [0.176, 9.542, 5.826], [6.038, 5.508, 11.56], [9.549, 5.746, 5.747], [3.003, 1.193, 10.99], [8.498, 8.321, 11.973], [5.148, 8.707, 5.855], [6.307, 1.23, 8.288], [0.181, 9.492, 7.44], [1.857, 9.095, 10.862], [6.592, 0.255, 12.354], [9.561, 8.385, 9.491], [5.209, 6.654, 10.725], [7.31, 5.412, 9.105], [5.132, 10.328, 6.111], [7.212, 2.967, 12.585], [1.743, 5.409, 5.911], [5.978, 4.854, 8.353], [5.142, 4.369, 12.295], [0.517, 6.892, 7.718], [3.429, 2.138, 9.733], [5.923, 3.453, 13.43], [0.481, 6.482, 6.144], [0.49, 7.967, 5.359], [2.345, 2.781, 5.426], [3.814, 0.568, 5.566], [6.11, 9.166, 10.269], [1.616, 8.225, 9.517], [9.714, 2.77, 11.648], [2.765, 4.144, 6.281], [6.256, 7.944, 6.786], [7.164, 4.788, 10.596], [2.918, 8.825, 12.091], [8.501, 5.274, 8.023], [4.131, 0.825, 12.035], [6.557, 0.323, 5.449], [7.849, 10.387, 6.379], [6.893, 10.501, 10.798], [0.382, 9.43, 11.492], [1.267, 0.123, 5.254], [0.862, 2.514, 9.445], [5.297, 0.058, 7.737], [2.272, 2.344, 8.597], [1.971, 1.234, 7.467], [5.749, 4.013, 6.963], [7.004, 6.656, 6.168], [9.399, 9.138, 10.906], [10.47, 2.237, 22.832], [5.092, 4.177, 19.23], [5.212, 7.553, 18.969], [1.157, 5.749, 19.208], [5.405, 9.85, 17.193], [4.073, 3.986, 23.259], [2.63, 7.484, 21.737], [5.221, 5.734, 22.825], [3.661, 4.043, 17.686], [10.315, 9.702, 14.458], [10.13, 6.441, 16.364], [10.469, 5.736, 22.841], [6.47, 5.735, 21.24], [6.512, 0.484, 23.206], [0.991, 2.315, 19.189], [2.369, 3.932, 19.548], [9.321, 7.487, 23.268], [0.871, 5.098, 13.916], [9.324, 0.493, 23.267], [5.072, 0.386, 19.4], [9.322, 3.985, 23.262], [5.219, 9.232, 22.831], [1.097, 9.108, 19.017], [1.22, 9.229, 21.256], [9.608, 2.192, 18.709], [5.447, 6.201, 15.096], [4.962, 5.648, 17.113], [1.264, 3.988, 23.205], [7.669, 7.477, 19.572], [7.964, 9.267, 17.737], [1.041, 1.936, 14.65], [3.748, 9.233, 21.443], [7.82, 5.718, 17.636], [7.569, 0.518, 19.618], [3.628, 7.366, 17.772], [9.0, 2.237, 21.443], [1.264, 0.486, 23.206], [7.886, 7.486, 21.734], [10.612, 8.713, 17.084], [4.072, 7.484, 23.258], [10.471, 9.236, 22.843], [6.365, 5.742, 19.074], [8.999, 9.238, 21.456], [3.744, 5.735, 21.442], [8.73, 3.768, 17.782], [1.227, 2.235, 21.25], [2.398, 5.767, 17.627], [4.18, 7.845, 15.913], [1.218, 5.739, 21.254], [3.751, 2.233, 21.449], [6.513, 3.991, 23.206], [6.137, 2.255, 19.15], [4.073, 0.482, 23.262], [6.399, 9.317, 19.095], [7.417, 2.178, 17.616], [10.207, 10.47, 19.135], [1.8, 7.796, 14.653], [7.887, 0.487, 21.739], [2.697, 9.167, 17.77], [8.998, 5.737, 21.453], [6.512, 7.481, 23.202], [8.964, 7.485, 17.824], [7.884, 3.988, 21.734], [3.655, 0.505, 17.862], [5.219, 2.234, 22.838], [2.261, 0.581, 19.505], [6.473, 2.241, 21.255], [6.67, 7.799, 15.388], [1.263, 7.487, 23.215], [6.473, 9.23, 21.249], [2.635, 3.984, 21.733], [2.636, 0.483, 21.735], [5.447, 9.06, 15.625], [9.758, 3.879, 16.129], [10.673, 8.143, 15.288], [3.264, 0.685, 15.874], [2.017, 2.301, 17.474], [2.435, 2.178, 15.645], [4.648, 2.272, 17.751], [7.57, 3.998, 19.602], [8.894, 4.373, 13.738], [10.145, 0.884, 14.829], [3.273, 3.691, 15.701], [5.041, 9.925, 14.202], [10.378, 7.356, 19.219], [8.832, 0.582, 18.056], [4.196, 6.625, 13.644], [5.244, 2.066, 13.926], [2.441, 7.454, 19.618], [2.764, 7.484, 13.203], [8.947, 1.624, 13.867], [9.939, 5.186, 14.971], [9.396, 6.909, 14.222], [8.615, 6.735, 12.646], [6.129, 4.39, 14.728], [1.763, 6.657, 12.055]]}, "run_times": ["melt and quench of 2 cells with the learned potential PET-MAD, 64 runs (168 atoms): 2,478 to 6,967 s each on 4 vCPUs (AMD EPYC, Intel Xeon).", "r²SCAN relaxation, 127 runs (168 atoms): 91 to 1,007 s each on 16 vCPUs (AMD EPYC, Intel Xeon).", "HSE06 single point, 4 runs (168 atoms): 656 to 1,028 s each on 16 vCPUs (AMD EPYC, Intel Xeon)."]}